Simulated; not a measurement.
{"formula": "RuP4", "space_group": "P-1", "property": "point defect", "of": {"defect": "interstitial H"}, "method": {"name": "HSE06 supercell at one k-point, with the atoms held where r²SCAN left them after a search in PBEsol, and corrected for its size", "program": "VASP 6.6.1, with our DFT code for the band gap and the permittivities, and pydefect 0.10.1 for the correction", "known_error": "Hydrogen's levels were 0.09 eV from measured ones on average in eight semiconductors."}, "notes": ["Charges from +1 to −1 were calculated, in a supercell of 75 atoms whose images lie 10.2 Å apart. There, at one mean-value k-point, away from Γ, VASP relaxed 13 defect structures with PBEsol, and then, with r²SCAN, the best at each charge that the defect held. A relaxation stops, often at its first step in the second functional, once it is predicted to gain under 4 meV more in the first or 8 meV in the second, and that gain is counted. One that runs out of steps may have up to 50 meV left. The size correction (after Kumagai and Oba) uses a static permittivity of 17.8 to 19.6 by axis.", "Only its likeliest places were calculated, so a lower one may have been missed. Only the nearest neighbours are listed, so longer bonds may be left out.", "The remaining notes are on the crystal's structure and ground state.", "The gap in r²SCAN is typically 20 to 30% too narrow, by our tests."], "values": {"host_band_gap_eV": 1.93, "stable_charges": [1, -1], "transition_levels": [{"charges": "+1/-1", "above_valence_band_eV": 1.18, "below_conduction_band_eV": 0.74}]}, "structure": {"cell": {"a": 4.732, "b": 7.17, "c": 7.548, "alpha": 111.1, "beta": 90.37, "gamma": 100.52}, "sites": [["Ru", "1a", 0, 0, 0], ["Ru", "2i", 0.0587, 0.6265, 0.3291], ["P", "2i", 0.1787, 0.1616, 0.7849], ["P", "2i", 0.2059, 0.7042, 0.8759], ["P", "2i", 0.273, 0.4272, 0.4508], ["P", "2i", 0.3409, 0.914, 0.5625], ["P", "2i", 0.3912, 0.1691, 0.2316], ["P", "2i", 0.4016, 0.6317, 0.0993]], "relaxed_in": "r²SCAN", "starting_structure": "a measured one from the Crystallography Open Database"}, "ground_state": {"method": "r²SCAN", "program": "our DFT code", "energy_above_hull_meV_per_atom": 0, "magnetic_order": "none"}, "notes_on_the_results": {"notes": ["VASP then ran HSE06 on three of the defect's structures and on the perfect cell, with the atoms held. Those are the states that were stable in r²SCAN or might become so, and the hybrid hasn't tested any other charge. The valence-band top is the perfect cell's highest level, moved by r²SCAN's step from its k-point to the true top, and the gap of 1.9 eV is HSE06's by our DFT code.", "As the Fermi level rises through the gap, the defect's charge goes from +1 to −1. (+1/−1) lies 1.18 eV above the valence-band top and 0.74 eV below the conduction-band bottom. It takes more than one electron at once (negative U), and there the charge 0 lies 0.61 eV higher.", "Counting from the valence-band top, the study from r²SCAN's energies, in the same gap, has (+1/−1) at 1.25 eV.", "At a charge of +1, it has 1 Ru at 1.65 Å and 1 P at 1.71 Å. At a charge of −1, it has 1 P at 1.42 Å."]}, "run_times": {"this_property": ["Our DFT code, r²SCAN single point (15 atoms, 45 k-points): 9 s on 4 vCPUs (AMD EPYC).", "Our DFT code, HSE06 single point with band energies (15 atoms, 72 k-points, bands at 8 k-points): 4.9 min on 16 vCPUs (AMD EPYC).", "Our DFT code, r²SCAN single point with band energies (15 atoms, 96 k-points, bands at 4 k-points): 10 s on 16 vCPUs (Intel Xeon).", "Our DFT code, r²SCAN DFPT Γ-point phonons, permittivity and Born charges with their ground state (15 atoms, 72 k-points, 240-point k-mesh for the density and further k-points of its own for the field's response): 2.2 min on 16 vCPUs (AMD EPYC).", "pydefect, finite-size charge corrections, 15 runs: 2 to 3 s each on 4 vCPUs, summing to 39 s.", "Its runs, timed or not, include those on the perfect crystal, and the semilocal search for the defect's structures."]}}